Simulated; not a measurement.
{"title": "HCl splitting its H–Cl bond, from starts over Ta and O, on amorphous Ta₂O₅ with 4.7 OH per nm²", "sort": "an etchant's dissociation", "process": "chemical etching, by neutral molecules or atoms in a vacuum, with no ions, light or solvent", "equation": "the surface + HCl(g) → Cl (held as an anion, with a Bader charge of -0.7, near the surface but with no covalent bond to it) + H (on 1 O)", "notation": "A star marks an atom that is bound to the rest of the solid, a dot a dangling bond, and (g) one molecule or atom in the gas.", "surface": "amorphous Ta₂O₅ with 4.7 OH per nm².", "molecules": ["HCl, hydrogen chloride"], "series": [{"series": "A molecule parts over two of the surface's atoms (the proton's relay: none; the surface: amorphous Ta₂O₅ with 4.7 OH per nm²; the atoms to which its halves are drawn: Ta and O)", "what_changes": "the etchant", "here": "HCl"}, {"series": "A molecule parts over two of the surface's atoms (the etchant: HCl; the proton's relay: none; the atoms to which its halves are drawn: a cation and O)", "what_changes": "the surface and its site", "here": "amorphous Ta₂O₅ with 4.7 OH per nm²; Ta and O"}], "method": {"slab": "The slab was cut from a glass that the learned potential PET-MAD-S 1.6 quenched from the melt, and that r²SCAN+rVV10 relaxed to zero stress. Its lower part is held, and carries three split water molecules. That potential placed the water, and annealed the slab, and r²SCAN+rVV10 then chose among several forms. For this record DFT relaxed all but the 49 held atoms of the slab's 102 (Ta₂₄H₁₂O₆₆), in a periodic cell of 11.13 by 11.42 Å at 92° (1.27 nm²) that is 27.5 Å high. The cell's sides and the held atoms' places were set beforehand, with our DFT code, another plane-wave PAW code.", "dft": "Plane-wave PAW DFT in VASP 6.6.1, with a cutoff of 500 eV, the Γ point alone, Gaussian smearing of 0.01 eV and a dipole correction. Each gas is one molecule in a box, at the same cutoff. The PAW datasets are VASP's Cl_h, H_GW, O_GW_new and Ta_sv_GW, whose projectors are applied in real space on slabs. Structures were converged on r²SCAN+rVV10's own forces, to 0.03 eV/Å unless a doubt says otherwise, by our optimiser, in which a learned potential only chooses the next point. Each energy is then a single point from a fresh start, with its total moment held at a whole number. Where a closed shell on a slab had orbitals that polarise easily, or a narrow gap, a start with opposed moments was tried too, and a triplet if that won, if the gap was narrow or, in r²SCAN+rVV10, if one atom had filled and empty levels close together. A molecule with a small gap was tried at other total moments. Other methods began from r²SCAN+rVV10's moments, and on a slab kept an open shell's total. The lowest state is given, and that search can miss a lower one. The values in HSE06-D3(BJ), rev-vdW-DF2 and RPBE are such single points on r²SCAN+rVV10's structures, and not those methods' own minima or saddles. RPBE has no dispersion term, so can put a state that dispersion binds, as it does a large adsorbed molecule, far too high. Short launches in RPBE start each run, seed its spins, and print the charges of r²SCAN+rVV10's orbitals, which they then hold still. Their energies and forces, of which VASP can warn, aren't used. HSE06's exact exchange is on VASP's coarser grid (PRECFOCK = Fast), which by an estimate puts about 1% of such cases off by 0.02 to 0.05 eV, or over 10% of a small value.", "search": "Paths were searched with the potential PET-MAD (PET-MAD-S 1.6, learned from r²SCAN without spin), with D3(BJ) added. From 16 choices of reacting atoms it relaxed 179 poses with the bonds half made, tried to climb from 26 of them to saddles, and drove the bonds from 16 other starts, and found 24 paths, repeats included. The choices were of these sorts: over two bonded atoms; over two atoms that aren't bonded. One of the lowest paths was then tried in DFT. A lower path, or another reaction altogether, may exist. Any barrier between the gas and the path's start wasn't searched for in DFT. Beside those counts, a second search from 38 new starts, with another learned potential, offered DFT two further paths.", "zero_point_terms": "They are harmonic, from the vibrations of 10 atoms at and around the reacting bonds, with all the others held. DFT's are from central differences of 0.03 Å, which soften the turning of an X–H, so that a free H₂'s or HF's reads up to about 200i cm⁻¹. "}, "known_errors": ["This sort of step hasn't been checked against measurements. Where 17 saddles from the same search were set against experiments, mostly for small molecules on silicon and metals, r²SCAN+rVV10's energy from the gas was off by 0.38 eV on average (70% of their mean size), and too low in 16. These checks, and any counts of repeated searches, are from calculations in our DFT code, another code. The quickest 26 of 28 steps that were searched afresh in both codes had the same sort of outcome, though in one a search found only a part of the path. Their r²SCAN+rVV10 barriers and other energies differed by a mean 0.018 eV (under 2%), and by at most 0.05 eV but for two reaction energies (0.13 and 0.28 eV), whose searches probably found different products. The other 2 weren't compared.", "In a random 44 steps with a whole barrier, a harder search from another seed moved that by a mean 0.04 eV (3%), and lowered no highest saddle by over 0.05 eV, but in two it found only a barrier 0.3 or 0.5 eV (5 or 48%) higher. Of eight with a partial or stray path, it lowered one by 1.05 eV (75% of those barriers' mean). Of 11 with no barrier, it gave a saddle in one. ", "Energies are electronic ones, extrapolated to no smearing, with no zero-point, thermal or entropy terms and no spin–orbit coupling. They hold for this slab and coverage, and the slab's size wasn't varied for this case."], "doubts": ["This is one patch of 1.3 nm² of one glass, whose sites differ from each other and from other patches'."], "reacting_bonds": {"mechanism_searched": "The molecule's Cl is drawn towards Ta, but may end elsewhere. Its H is drawn towards O, but may end elsewhere.", "site_and_mechanism": "over two bonded atoms", "bonds_to_break": ["Cl103–H104"], "pairs_that_the_search_drew_together": ["Ta74–Cl103", "O71–H104"]}, "outcome": "No barrier was found along this path. DFT followed it downhill to the reacted state. It starts 0.19 eV below the reactants apart, with the gas's nearest atom 2.8 Å from one of the surface's. The gas can also stay whole, as the adsorbed complex, and the barrier from that is unknown.", "values": [{"quantity": "barrier from the path's start to its end", "definition": "No saddle was found, in r²SCAN+rVV10. The other methods didn't test that.", "eV": {"r²SCAN+rVV10": 0.0}}, {"quantity": "adsorption energy", "definition": "The energy of the adsorbed complex less that of the reactants apart. It's negative where the gas binds, before it reacts. Only places near the reacting sites were searched.", "eV": {"r²SCAN+rVV10": -0.61, "HSE06-D3(BJ)": -0.61, "rev-vdW-DF2": -0.56, "RPBE": -0.18}, "agreement": "The slab's 3 methods with dispersion agree on the sign, and span 0.05 eV, or 8% of r²SCAN+rVV10's value. RPBE, without dispersion, has the same sign as r²SCAN+rVV10.", "zero_point_term_to_add_eV": {"r²SCAN+rVV10": 0.03}}, {"quantity": "reaction energy", "definition": "The energy of the path's end less that of the reactants apart. It's negative where the step releases energy. The product is the minimum in which this path ends, and may not be the lowest.", "eV": {"r²SCAN+rVV10": -0.85, "HSE06-D3(BJ)": -0.83, "rev-vdW-DF2": -0.76, "RPBE": -0.23}, "agreement": "The slab's 3 methods with dispersion agree on the sign, and span 0.09 eV, or 11% of r²SCAN+rVV10's value. RPBE, without dispersion, has the same sign as r²SCAN+rVV10.", "zero_point_term_to_add_eV": {"r²SCAN+rVV10": 0.11}}, {"quantity": "reaction energy to the lowest product found", "definition": "The energy of the same bond's splitting, to the lowest product of a separate search over sites and conformers, which a learned potential proposed and DFT relaxed. No path to that product was calculated. This case's series take this value. Its route or site: over two bonded atoms. In it O66 is bonded to H104, Ta57 and Ta72; Ta72 is bonded to O82, O56, O68, O63, O66 and Cl103; Cl103 is bonded to Ta72; H104 is bonded to O66.", "eV": {"r²SCAN+rVV10": -1.02, "HSE06-D3(BJ)": -0.95, "rev-vdW-DF2": -0.93, "RPBE": -0.54}, "agreement": "The slab's 3 methods with dispersion agree on the sign, and span 0.09 eV, or 9% of r²SCAN+rVV10's value. RPBE, without dispersion, has the same sign as r²SCAN+rVV10."}], "states": {"about": "All of these are r²SCAN+rVV10's, unless a key names another method. An atom's number is its place in the cell, and a bonded neighbour is any atom within about 1.3 times the sum of the covalent radii, which at a saddle can be a mere contact. Energies count from the surface before the step, with any arriving gas far away. Stiff vibrations are the harmonic ones above 1300 cm⁻¹, of the atoms around the reacting bonds alone. A slab's gap and edges are those of the whole thin slab at its k-points, surface states and underside included, so they aren't the material's own. Where a molecule has no bound empty level, its LUMO is a state of its box. The dipole is the whole cell's, and is positive where its positive end is on top. Bader's charges are from VASP's smooth valence density, in basins that critic2 found, and in tests lay up to 0.23 e from those of our DFT code (about 6% of Si's, and 10% of H's). ", "in_order": [{"state": "the surface before the step", "is": "a minimum", "bonded_neighbours_Å": {"O71": "Ta62 1.91, Ta74 1.99", "Ta74": "O51 1.83, O81 1.86, O75 1.95, O71 1.99, O63 2.17, O44 2.24"}, "bader_charges_e": {"O71": -1.21, "Ta74": 2.92}, "gap_eV": {"r²SCAN+rVV10": 3.73, "HSE06-D3(BJ)": 4.8}, "band_edges_from_the_vacuum_eV": {"r²SCAN+rVV10": {"highest_filled": -6.64, "lowest_empty": -2.91}, "HSE06-D3(BJ)": {"highest_filled": -7.42, "lowest_empty": -2.62}}, "dipole_e_Å": 0.36}, {"state": "the arriving gas", "is": "a molecule of HCl", "lengths_Å": {"Cl103–H104": 1.28}, "stiff_vibrations_per_cm": [2979], "bonded_neighbours_Å": {"Cl103": "H104 1.28", "H104": "Cl103 1.28"}, "bader_charges_e": {"Cl103": -0.3, "H104": 0.3}, "homo_lumo_gap_eV": {"r²SCAN+rVV10": 7.79, "HSE06-D3(BJ)": 8.3}}, {"state": "the adsorbed complex", "is": "a minimum off the path, the lowest that was found with the gas whole, which may lie at another site", "energy_eV": -0.61, "lengths_Å": {"Cl103–H104": 1.37, "H104–O81": 1.51, "Cl103–H99": 2.18}, "stiff_vibrations_per_cm": [1783], "bonded_neighbours_Å": {"O81": "Ta74 1.90, Ta76 2.07", "H99": "O82 0.98", "Cl103": "H104 1.37", "H104": "Cl103 1.37"}, "bader_charges_e": {"O81": -1.2, "H99": 0.68, "Cl103": -0.51, "H104": 0.46, "sum over the atoms from the gas": -0.04}, "gap_eV": {"r²SCAN+rVV10": 3.75, "HSE06-D3(BJ)": 4.82}, "dipole_e_Å": -0.07}, {"state": "the path's start", "is": "no minimum, but the point from which DFT's free relaxation began, as the potential's search placed it", "energy_eV": -0.19, "lengths_Å": {"Cl103–H104": 1.28, "Ta74–Cl103": 5.44, "O71–H104": 4.08}}, {"state": "the path's end", "is": "a minimum", "energy_eV": -0.85, "lengths_Å": {"Cl103–H104": 1.82, "Ta74–Cl103": 4.34, "O71–H104": 1.05}, "stiff_vibrations_per_cm": [2332], "bonded_neighbours_Å": {"O71": "H104 1.05, Ta62 2.03, Ta74 2.10", "Ta74": "O51 1.83, O81 1.85, O75 1.90, O71 2.10, O63 2.12, O44 2.25", "Cl103": "none", "H104": "O71 1.05"}, "bader_charges_e": {"O71": -1.31, "Ta74": 2.92, "Cl103": -0.72, "H104": 0.64, "sum over the atoms from the gas": -0.08}, "gap_eV": {"r²SCAN+rVV10": 3.69, "HSE06-D3(BJ)": 4.59}, "dipole_e_Å": -0.28}]}, "structures": {"about": "Positions in Å of the reacting groups and the atoms that hold them, with the vacuum along +z. The minima and saddles are r²SCAN+rVV10's. The slab is periodic in its plane, so two bonded atoms may be printed a cell apart.", "the path's start": "O44 7.70 6.83 13.01; O51 10.20 8.10 12.72; Ta62 8.20 10.15 14.17; O63 8.33 5.68 15.17; O71 8.65 8.48 14.98; Ta74 9.65 7.02 14.09; O75 9.96 5.43 13.00; O81 11.28 6.66 14.92; Cl103 9.11 8.79 19.20; H104 9.36 7.58 18.89", "the path's end": "O44 7.69 6.82 12.99; O51 10.17 8.13 12.74; Ta62 8.15 10.25 14.15; O63 8.34 5.71 15.13; O71 8.64 8.48 15.01; Ta74 9.68 6.94 14.04; O75 9.98 5.43 12.93; O81 11.29 6.63 14.91; Cl103 7.69 8.17 17.69; H104 8.30 8.28 15.98"}, "run_times": ["search for the step's paths with the learned potential PET-MAD and D3(BJ) (104 atoms): 2,113 s on 16 vCPUs (AMD EPYC).", "starts for a second search with the learned potential PET-MAD and D3(BJ) (104 atoms): 359 s on 8 vCPUs (AMD EPYC).", "searches for saddles and their ends with a learned potential, and not DFT (104 atoms): 47 s on one shared H100.", "single points on a second search's paths with the learned potential PET-MAD and D3(BJ) (104 atoms): 80 s on 4 vCPUs (Intel Xeon).", "r²SCAN+rVV10 relaxation in VASP, with the learned potential PET-MAD choosing the steps, 6 runs (102 to 104 atoms): 326 to 785 s each on 32 vCPUs (AMD EPYC, Intel Xeon).", "r²SCAN+rVV10 single point in VASP, after a rough start in RPBE, 8 runs (102 to 104 atoms): 266 to 406 s each on 32 vCPUs (AMD EPYC, Intel Xeon).", "r²SCAN+rVV10 relaxation of a molecule in VASP, with the learned potential PET-MAD choosing the steps (2 atoms): 57 s on 8 vCPUs (AMD EPYC).", "r²SCAN+rVV10 single point of a molecule in VASP, after a rough start in RPBE (2 atoms): 91 s on 8 vCPUs (AMD EPYC).", "r²SCAN+rVV10 search for saddles and their ends in VASP, with the learned potential PET-MAD choosing the steps (104 atoms): 2,112 s on 32 vCPUs (Intel Xeon).", "search for the lowest product with the learned potential PET-MAD and D3(BJ) (104 atoms): 392 s on 16 vCPUs (AMD EPYC).", "rev-vdW-DF2 single point in VASP, after a rough start in RPBE, 4 runs (102 to 104 atoms): 223 to 654 s each on 16 vCPUs (AMD EPYC).", "RPBE single point in VASP, after a rough start in RPBE, 4 runs (102 to 104 atoms): 265 to 595 s each on 16 vCPUs (AMD EPYC).", "HSE06-D3(BJ) single point in VASP, after a rough start in RPBE, 4 runs (102 to 104 atoms): 671 to 1,554 s each on 32 vCPUs (AMD EPYC).", "rev-vdW-DF2 single point of a molecule in VASP, after a rough start in RPBE (2 atoms): 48 s on 8 vCPUs (AMD EPYC).", "RPBE single point of a molecule in VASP, after a rough start in RPBE (2 atoms): 26 s on 8 vCPUs (AMD EPYC).", "HSE06-D3(BJ) single point of a molecule in VASP, after a rough start in RPBE (2 atoms): 37 s on 8 vCPUs (AMD EPYC).", "r²SCAN+rVV10 force constants by finite differences in VASP, 3 runs (102 to 104 atoms): 6,735 to 7,820 s each on 32 vCPUs (AMD EPYC).", "r²SCAN+rVV10 force constants by finite differences in VASP (2 atoms): 359 s on 8 vCPUs (AMD EPYC)."]}